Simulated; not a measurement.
{"material": "amorphous SiO₂/largely crystalline HfO₂ with an oxide layer of 50% Gd and 50% Sm", "family": "dipole layers between amorphous silica and largely crystalline hafnia", "design": {"dopant": "Sm", "codopant": "Gd", "share": 50}, "added_cations_1e14_per_cm2": {"Gd": 3.63, "Sm": 3.63}, "method": "Learned potentials made this structure. NEP89 quenched the two films, and PET-MAD relaxed them, and then, with every mass set to 25 u, melted the middle of the stack at 5000 K, held it at 3200 K for 4.5 ps, cooled it to 1400 K in 9 ps and then to 100 K, and relaxed it. r²SCAN in VASP at 420 eV (PAW, Γ point, dipole correction) then relaxed it for up to 12 steps, towards 0.12 eV/Å. Atoms tagged 0 stayed where the potentials put them, and those tagged 2 moved as one body. A threshold shift is the vacuum step of a blank, which is the same stack with a layer of HfO₂, less this stack's. The learned potential is poor for open 4f shells, so it melted Y in place of Gd, and only the DFT relaxation tells the two apart. There Gd is trivalent, with its 4f electrons held in the core, so their levels are left out of the gap. The learned potential is poor for open 4f shells, so it melted Y in place of Sm, and only the DFT relaxation tells the two apart. There Sm is trivalent, with its 4f electrons held in the core, so their levels are left out of the gap. Our DFT code has no PAW file of Eu, Gd or Yb with 4f in the core, so VASP calculated these cells. The undoped ones are our DFT code's.", "check_against_measurements": "This method missed its check: for six elements, differences between mean shifts were 0.32 V off, where 0.25 was allowed and predicting no change gives 0.44. That supports a large change's direction, and not its size. The other quantities are unchecked. Measured with Gd alone, in other stacks: about −0.35 V from a cap of unknown dose, though +0.11 V without the gate's silicon overlayer (Caraveo-Frescas et al., Applied Physics Letters, 2012). No measured shift was compared for Sm.", "limits": "There is no silicon channel, gate metal or fixed charge, and the layer was put at the interface by hand. The potentials have no explicit long-range electrostatics. PET-MAD's energies favour large dipoles more than r²SCAN's do, so it probably exaggerates differences between layers. The slab's free faces can set its gap. The melt's height is fixed by an assumed volume for each oxide, which the added thickness mostly repeats.", "note": "This is one small glass. Its step scatters from glass to glass by 0.6 to 1.2 V, depending on the layer, so only the mean of many is a prediction. A state's shares are of its weight inside VASP's PAW spheres, and another division would give other shares.", "caution": "Some of these results are doubtful; see the notes after them.", "zero_of_the_shifts": "The blank only adds HfO₂ to HfO₂, which should shift nothing, yet its vacuum step lies 0.26 ± 0.05 V from that of the stack with no layer, for an unknown cause. So the zero of these shifts is unsure by about that much, and those from the blank were mostly more negative than the measured ones.", "threshold_shift_of_all_cells_V": {"mean": -0.564, "standard_error": 0.083, "cells": 127, "mean_from_the_stack_with_no_layer": -0.296}, "r2SCAN": {"vacuum_step_hafnia_less_silica_eV": -0.377, "slab_gap_eV": 4.056, "highest_filled_state_shares": {"O": 0.9, "Si": 0.0, "Hf": 0.06, "Sm": 0.02, "Gd": 0.02}, "lowest_empty_state_shares": {"O": 0.22, "Si": 0.01, "Hf": 0.5, "Sm": 0.11, "Gd": 0.17}, "threshold_shift_V": -0.974, "largest_force_left_eV_per_angstrom": 0.304, "dopants": {"Gd": {"effective_coordination_number": 4.98, "oxygen_bond_angstrom": 2.295, "share_of_its_oxygens_on_Si": 0.26, "share_of_its_oxygens_on_Hf": 0.63}, "Sm": {"effective_coordination_number": 4.81, "oxygen_bond_angstrom": 2.29, "share_of_its_oxygens_on_Si": 0.47, "share_of_its_oxygens_on_Hf": 0.47}}, "Si_O_Si_bridges": 43, "oxygens_on_one_Si": 9, "O_O_bonds": 0}, "structure_from_the_learned_potentials": {"cell_angstrom": [10.5, 10.5, 29.0], "elements": "O O O O Si O O Si O Si O Si O O O O O Si Si O O Si Si Si O Si O O O Si O O O Si Si O O O Si O Si O O Si O Si O O Si O O O O O Si O O O O O O Si O Si Si O O O Si O O Si O O Hf O O O O O Hf O Hf Hf O O O Hf Hf O Hf Hf O O Hf Hf O O O O O O O O O Hf O O Hf Hf O O O O O O O Hf O O O Hf Hf Hf O Hf Hf O O O Hf O O O Hf O O O Hf O Hf O Hf O O O O O Sm O Gd Sm O Sm O Gd O O Sm Gd O O O Gd", "tags": "11101010110011101010101001111111010100000111000000000001100111001111000111221212221211212222211111112212122121221211212111211122221221122111212211111111111111111111", "positions_angstrom": [[3.752, 5.538, 11.779], [7.418, 8.028, 9.75], [9.789, 1.98, 12.121], [5.884, 2.443, 5.502], [0.842, 1.568, 11.628], [0.564, 1.267, 5.417], [5.264, 6.582, 9.947], [8.22, 1.629, 8.302], [8.874, 6.058, 9.301], [4.283, 5.095, 10.372], [4.979, 0.571, 7.268], [3.121, 4.092, 7.685], [4.903, 1.785, 11.925], [2.56, 8.536, 12.341], [9.429, 6.143, 14.183], [8.508, 2.124, 5.263], [7.486, 6.156, 11.73], [9.2, 8.319, 5.879], [1.407, 7.726, 9.028], [8.0, 7.351, 5.273], [5.69, 1.125, 9.672], [5.835, 0.018, 8.521], [6.622, 7.223, 10.958], [1.862, 1.843, 8.779], [3.276, 1.653, 5.633], [4.393, 7.75, 9.04], [8.413, 1.884, 9.847], [3.325, 4.974, 9.055], [0.84, 6.191, 9.237], [0.207, 6.531, 13.231], [9.678, 4.019, 10.458], [0.669, 8.604, 10.22], [7.012, 6.582, 7.55], [10.116, 5.578, 10.206], [3.934, 6.487, 6.172], [2.929, 7.872, 9.634], [9.583, 1.3, 7.499], [5.411, 6.386, 5.478], [4.66, 1.943, 6.452], [0.157, 7.94, 5.23], [6.974, 6.236, 5.949], [0.92, 0.009, 12.015], [3.23, 1.927, 9.698], [8.797, 2.811, 11.094], [1.915, 0.639, 7.688], [9.534, 1.0, 5.896], [1.792, 3.168, 7.817], [2.84, 7.321, 5.313], [8.152, 7.243, 8.511], [7.395, 0.229, 8.114], [2.162, 9.77, 5.427], [4.149, 7.168, 7.614], [7.429, 4.682, 5.631], [3.195, 5.057, 6.397], [1.643, 8.293, 5.81], [7.476, 2.943, 12.016], [5.847, 8.02, 12.136], [9.048, 9.944, 5.628], [7.467, 2.858, 7.544], [0.015, 5.999, 11.699], [5.148, 3.731, 10.285], [6.143, 2.358, 12.827], [4.41, 3.12, 7.541], [1.981, 0.748, 6.042], [4.683, 2.155, 10.374], [0.784, 1.694, 9.975], [5.229, 9.108, 8.989], [1.825, 2.489, 12.46], [7.337, 3.072, 5.936], [9.196, 7.953, 7.482], [1.437, 8.235, 7.407], [1.105, 8.918, 11.807], [0.383, 8.184, 16.308], [8.321, 7.161, 16.715], [2.195, 0.674, 23.342], [0.443, 7.073, 23.766], [8.099, 0.586, 16.27], [2.198, 9.921, 21.758], [7.301, 8.796, 20.121], [5.696, 9.928, 21.754], [9.194, 0.676, 23.34], [5.696, 7.401, 21.955], [9.126, 0.267, 19.545], [5.695, 0.678, 23.338], [3.956, 3.728, 20.12], [4.289, 9.197, 14.741], [5.695, 2.151, 21.948], [7.386, 2.177, 17.453], [7.446, 8.515, 22.238], [7.446, 4.633, 23.711], [5.695, 5.928, 23.343], [0.447, 3.261, 22.24], [3.946, 4.632, 23.715], [2.507, 0.786, 16.2], [7.496, 7.488, 18.527], [2.073, 4.298, 19.426], [9.088, 2.074, 18.582], [0.562, 0.621, 19.523], [3.96, 8.601, 20.13], [3.893, 0.57, 19.057], [0.445, 4.631, 23.711], [9.196, 7.396, 21.945], [7.394, 3.52, 20.183], [7.448, 7.075, 23.765], [5.679, 8.752, 18.013], [7.446, 3.265, 22.237], [2.195, 7.394, 21.952], [10.326, 10.407, 14.997], [3.944, 8.513, 22.242], [9.186, 4.344, 19.443], [7.446, 9.883, 23.713], [0.444, 9.88, 23.709], [2.628, 6.14, 18.734], [2.195, 2.144, 21.95], [2.308, 2.951, 18.139], [7.038, 0.828, 19.125], [3.943, 7.074, 23.77], [5.738, 4.364, 19.504], [9.196, 2.147, 21.95], [1.611, 5.976, 13.862], [7.919, 4.324, 17.828], [3.999, 7.578, 18.481], [3.945, 3.264, 22.24], [5.946, 10.263, 15.085], [8.837, 6.375, 19.436], [2.118, 10.001, 19.613], [2.195, 5.924, 23.343], [5.695, 4.679, 21.756], [3.945, 1.824, 23.766], [3.947, 9.882, 23.715], [3.682, 1.94, 17.18], [7.444, 1.825, 23.764], [9.193, 9.924, 21.755], [7.75, 3.211, 15.619], [5.629, 10.08, 19.596], [9.196, 4.673, 21.754], [0.445, 1.822, 23.769], [0.402, 3.535, 20.198], [9.108, 9.203, 16.102], [5.539, 6.252, 14.683], [9.195, 5.927, 23.337], [0.16, 5.064, 18.044], [0.446, 8.51, 22.237], [2.198, 4.673, 21.759], [5.51, 3.256, 17.832], [0.746, 8.514, 20.091], [9.052, 9.242, 18.196], [0.037, 3.343, 15.034], [9.12, 1.717, 14.544], [5.537, 1.08, 16.514], [3.991, 7.245, 13.222], [1.998, 3.724, 14.217], [7.468, 8.938, 14.831], [7.352, 6.976, 13.806], [5.573, 3.562, 13.663], [0.446, 7.308, 18.316], [2.483, 8.768, 17.898], [3.592, 3.434, 15.714], [5.6, 4.265, 15.591], [1.887, 9.533, 15.358], [6.679, 1.076, 13.713], [0.136, 8.168, 12.938], [5.726, 6.248, 18.776], [9.362, 4.861, 16.165]]}, "structure_after_r2SCAN": {"cell_angstrom": [10.5, 10.5, 29.0], "elements": "O O O O Si O O Si O Si O Si O O O O O Si Si O O Si Si Si O Si O O O Si O O O Si Si O O O Si O Si O O Si O Si O O Si O O O O O Si O O O O O O Si O Si Si O O O Si O O Si O O Hf O O O O O Hf O Hf Hf O O O Hf Hf O Hf Hf O O Hf Hf O O O O O O O O O Hf O O Hf Hf O O O O O O O Hf O O O Hf Hf Hf O Hf Hf O O O Hf O O O Hf O O O Hf O Hf O Hf O O O O O Sm O Gd Sm O Sm O Gd O O Sm Gd O O O Gd", "tags": "11101010110011101010101001111111010100000111000000000001100111001111000111221212221211212222211111112212122121221211212111211122221221122111212211111111111111111111", "positions_angstrom": [[3.662, 5.597, 11.731], [7.397, 8.075, 9.691], [9.81, 2.225, 12.006], [5.884, 2.443, 5.502], [0.77, 1.608, 11.522], [0.564, 1.267, 5.417], [5.261, 6.574, 9.915], [8.22, 1.629, 8.302], [8.895, 6.121, 9.323], [4.27, 5.127, 10.355], [4.979, 0.571, 7.268], [3.121, 4.092, 7.685], [4.868, 1.893, 11.92], [2.339, 8.885, 12.543], [9.424, 6.198, 14.029], [8.508, 2.124, 5.263], [7.47, 6.313, 11.742], [9.2, 8.319, 5.879], [1.424, 7.746, 9.012], [8.0, 7.351, 5.273], [5.658, 1.117, 9.681], [5.835, 0.018, 8.521], [6.589, 7.308, 10.91], [1.862, 1.843, 8.779], [3.276, 1.653, 5.633], [4.395, 7.756, 9.034], [8.348, 1.887, 9.852], [3.311, 4.986, 9.042], [0.864, 6.208, 9.156], [0.202, 6.571, 13.099], [9.638, 4.039, 10.242], [0.675, 8.634, 10.169], [7.012, 6.582, 7.55], [10.165, 5.575, 10.123], [3.934, 6.487, 6.172], [2.939, 7.889, 9.658], [9.583, 1.3, 7.499], [5.411, 6.386, 5.478], [4.66, 1.943, 6.452], [0.157, 7.94, 5.23], [6.974, 6.236, 5.949], [0.519, 0.069, 11.886], [3.218, 1.935, 9.689], [8.74, 2.928, 10.998], [1.915, 0.639, 7.688], [9.534, 1.0, 5.896], [1.792, 3.168, 7.817], [2.84, 7.321, 5.313], [8.152, 7.243, 8.511], [7.395, 0.229, 8.114], [2.162, 9.77, 5.427], [4.149, 7.168, 7.614], [7.429, 4.682, 5.631], [3.195, 5.057, 6.397], [1.643, 8.293, 5.81], [7.462, 3.057, 11.989], [5.728, 8.2, 11.934], [9.048, 9.944, 5.628], [7.467, 2.858, 7.544], [0.117, 5.876, 11.623], [5.142, 3.764, 10.246], [6.054, 2.603, 12.805], [4.41, 3.12, 7.541], [1.981, 0.748, 6.042], [4.668, 2.184, 10.357], [0.722, 1.705, 9.884], [5.217, 9.112, 8.958], [1.922, 2.37, 12.269], [7.337, 3.072, 5.936], [9.196, 7.953, 7.482], [1.437, 8.235, 7.407], [0.929, 9.03, 11.774], [0.416, 8.535, 15.954], [8.189, 7.739, 16.248], [2.197, 1.227, 22.916], [0.444, 7.626, 23.34], [8.102, 0.921, 16.196], [2.2, 10.474, 21.332], [7.213, 9.223, 19.705], [5.698, 10.481, 21.329], [9.196, 1.229, 22.914], [5.697, 7.954, 21.529], [9.218, 0.741, 19.185], [5.697, 1.231, 22.913], [3.948, 4.291, 19.722], [4.378, 9.476, 14.732], [5.697, 2.704, 21.523], [7.419, 2.637, 17.25], [7.448, 9.068, 21.812], [7.448, 5.186, 23.286], [5.697, 6.481, 22.917], [0.448, 3.814, 21.814], [3.948, 5.185, 23.289], [2.74, 1.462, 15.61], [7.523, 7.976, 18.119], [2.049, 4.818, 18.992], [9.143, 2.623, 18.289], [0.621, 1.135, 19.031], [4.026, 9.097, 19.662], [3.912, 1.094, 18.744], [0.447, 5.184, 23.286], [9.198, 7.949, 21.52], [7.376, 4.08, 19.78], [7.45, 7.628, 23.339], [5.74, 9.353, 17.465], [7.448, 3.818, 21.812], [2.197, 7.947, 21.526], [10.411, 10.799, 14.79], [3.946, 9.066, 21.816], [9.196, 4.825, 19.098], [7.447, 10.436, 23.287], [0.446, 10.433, 23.283], [2.734, 6.674, 18.276], [2.197, 2.697, 21.525], [2.264, 3.353, 17.847], [7.169, 1.297, 18.922], [3.945, 7.627, 23.344], [5.71, 4.964, 19.176], [9.198, 2.7, 21.525], [1.626, 6.156, 13.759], [7.978, 4.81, 17.444], [4.038, 8.136, 17.966], [3.946, 3.817, 21.814], [5.983, 10.547, 15.219], [8.872, 6.86, 18.974], [2.156, 10.524, 19.22], [2.197, 6.477, 22.918], [5.696, 5.232, 21.331], [3.946, 2.377, 23.34], [3.948, 10.435, 23.289], [3.751, 2.468, 16.934], [7.446, 2.378, 23.338], [9.195, 10.477, 21.329], [7.842, 3.516, 15.376], [5.668, 10.6, 19.17], [9.198, 5.226, 21.328], [0.447, 2.375, 23.344], [0.417, 4.04, 19.82], [9.189, 9.634, 15.846], [5.51, 6.769, 14.559], [9.197, 6.48, 22.912], [0.302, 5.508, 17.784], [0.448, 9.063, 21.811], [2.199, 5.226, 21.333], [5.571, 3.734, 17.611], [0.764, 9.08, 19.722], [9.137, 9.611, 17.926], [0.185, 3.491, 14.728], [9.041, 1.968, 14.25], [5.596, 1.516, 16.509], [3.942, 7.463, 13.112], [2.245, 3.799, 13.955], [7.617, 9.558, 14.47], [7.47, 7.448, 13.791], [5.452, 3.914, 13.446], [0.5, 7.777, 17.983], [2.511, 9.366, 17.473], [3.733, 4.042, 15.639], [5.79, 4.761, 15.417], [2.026, 10.019, 15.084], [6.526, 1.424, 13.813], [-0.106, 8.152, 12.705], [5.734, 6.803, 18.321], [9.638, 4.971, 15.885]]}, "notes_on_the_results": {"known_limit": "Where our DFT code holds a lanthanide's 4f shell in the core, it uses pslibrary's PAW files with an added f projector. That projector was set by agreement with VASP, so a repeat in VASP isn't wholly independent. "}, "run_times": ["melt and quench of 2 cells with the learned potential PET-MAD, 64 runs (164 atoms): 3,923 to 6,856 s each on 4 vCPUs (AMD EPYC).", "r²SCAN relaxation in VASP, 127 runs (164 atoms): 1,276 to 7,498 s each on 16 vCPUs (AMD EPYC, Intel Xeon).", "HSE06 single point in VASP, 4 runs (164 atoms): 1,474 to 2,266 s each on 16 vCPUs (AMD EPYC)."]}